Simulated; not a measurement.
{"subject": "Diffusion of one Bi adatom at a B step (with a triangular microfacet) of Co(0001)", "series": ["Adatoms at a B step (with a triangular microfacet) of Co(0001), in which the adatom changes", "Bi adatoms at a B step (with a triangular microfacet) of metals' close-packed faces, in which the substrate's metal changes"], "substrate": "The cell has Co₁₀₈ and one adatom, in 7.55 × 17.90 Å at 90°, and is 24.6 Å high. It was cut from the hcp crystal (a = 2.516 Å in RPBE, and r²SCAN+rVV10's c/a of 1.626), with close-packed rows along x, and its lowest 54 atoms are held. The slab is the vicinal (1 0 -1 8) face, whose straight steps have no kinks and lie only four or five rows apart. In RPBE the slab's moments of over 0.3 μB are all parallel. The clean slab was relaxed in each semilocal method, also from one random shake, which found nothing lower by over 0.02 eV. No other reconstruction was tried, whatever the real face does.", "method": {"RPBE": "Plane-wave PAW in the DFT code, with a cutoff of 420 eV (the middle of a smooth one), 4 × 2 k-points shifted off Γ, Gaussian smearing of 0.15 eV extrapolated to zero, and a dipole correction. Spin is collinear, with a free moment. Each site and saddle is converged to 0.03 eV/Å on DFT's own forces, and each saddle's DFT curvature along its path is negative or nearly zero, unless a doubt says otherwise. Forces had an SCF tolerance of 1e-6 eV an atom, which is looser than the default. Each energy had the default, and the program's search for lower electronic states. In a magnetic slab that search keeps the order of the slab's moments.", "r²SCAN+rVV10": "Converged in the same way at its own lattice constant (-2.1%), with a cutoff of 510 eV. RPBE's points didn't give its barriers, so it had a search of its own, from those paths.", "search": "The learned potential PET-OMat-S v1.0.0 and then PET-MAD-S v1.6.0, corrected to this case's 82 RPBE points, proposed the structures. From 16 unlike places it found 7 sites and traced 5 paths between sites, and 3 exchanges with one surface atom, of which DFT followed the lowest if it came within about 0.6 eV of the hops. Every energy here is DFT's, but which sites a saddle joins, and the stability of each point in other directions, rest on that corrected potential.", "left_out": "The energies have no zero-point or thermal part, and no spin–orbit coupling. The cell is neutral, and the surface has no defects but those named."}, "known_errors": ["Against 5 measured barriers along steps, r²SCAN+rVV10's median error is 35% (0.27 eV), and against 10 measured Ehrlich–Schwoebel barriers it is 0.15 eV (120% of their mean size), with 0.68 eV the worst. PBEsol's are 39% and 136%, and RPBE's 30% and 98%. Always guessing the median measured value would err by 18% and 0.05 eV (44%), so both miss our marks. It was noticed afterwards that one measured descent probably counts from a trap at the step's brink. Counted so, r²SCAN+rVV10's median error falls to 0.10 eV (85%), which still misses. Real steps have kinks, at which descent can be easier. On flat faces, mostly of metals, r²SCAN+rVV10's barriers have a median error of 26% against 87 measurements, which misses our mark of 20%.", "Against 26 measured adsorption energies of metal atoms, nearly all on metals, r²SCAN+rVV10's median error is 26% (0.53 eV; always guessing the measured median gives 15%), and it binds too strongly in 21. That misses our mark of 10%.", "A harder search from other starts, begun on another potential, was made for 7 random cases of this sort (1 slower one had not ended, and may do worse). It changed none of 27 barriers by over 0.03 eV, and 1 more had a value in only one of the searches. Rearranged structures are only met by chance, and it met one over 0.1 eV below the usual search's lowest in none of those cases.", "In 4 random cases at steps, one more layer with a finer k-mesh and more vacuum changed barriers by a mean of 0.02 eV (4% of their mean size) and at most 0.05 eV, and adsorption energies by a mean of 0.01 eV (1% or less of their mean size) and at most 0.01 eV. It changed one case's Ehrlich–Schwoebel barriers by more, from +0.09 to -0.06 eV by a hop, and from -0.07 to -0.16 by exchange. Wider terraces weren't tried. "], "meanings": "An adsorption energy is from the clean slab and the free atom, and is negative where the atom binds. The terrace's hop runs along the step, between the first and second rows behind the edge's own. A barrier for descending counts from the lowest site at the brink, or from the terrace's if the brink has none. An Ehrlich–Schwoebel barrier is the descent's saddle less that of the terrace's hop. In an exchange the adatom takes the place of an atom of the edge, and pushes it out to the step's foot. Exchange on the terrace and along the foot isn't covered, though on some (100) faces it is the terrace's easier move.", "doubts": ["Some of these results are doubtful; see the notes after them."], "energies_eV": {"barrier for hopping on the terrace": {"RPBE": 0.05, "r²SCAN+rVV10": 0.075}, "barrier for hopping along the step's foot": {"RPBE": 0.271, "r²SCAN+rVV10": 0.268}, "barrier for descending by a hop": {"RPBE": 0.561, "r²SCAN+rVV10": 0.639}, "Ehrlich–Schwoebel barrier, by a hop": {"RPBE": 0.582, "r²SCAN+rVV10": 0.632}, "barrier for descending by exchange": {"RPBE": 0.272, "r²SCAN+rVV10": 0.043}, "Ehrlich–Schwoebel barrier, by exchange": {"RPBE": 0.293, "r²SCAN+rVV10": 0.037}, "energy at the step's foot, from the terrace": {"RPBE": -0.388, "r²SCAN+rVV10": -0.562}, "adsorption energy at the step's foot": {"RPBE": -3.413, "r²SCAN+rVV10": -4.135}}, "rates_per_second": {"about": "At 25, 100, 250 and 400 °C, for crossing one copy of that saddle from the site that its barrier counts from, by transition-state theory with no tunnelling or recrossing. Every method takes RPBE's prefactors, which treat the adatom alone, on a held slab, as a quantum harmonic oscillator. The prefactors haven't been checked against measurements, and an error of 0.1 eV in a barrier changes a rate 49-fold at 25 °C and 5.6-fold at 400 °C.", "hopping on the terrace": {"prefactor": "8.4e11, 8.4e11, 8.4e11, 8.4e11 (from vibrations of 1.1, 1.2 and 3.5 THz at the site, and 1.6 and 3.5 THz across the saddle)", "RPBE": "1.2e11, 1.8e11, 2.8e11, 3.6e11", "r²SCAN+rVV10": "4.5e10, 8.2e10, 1.6e11, 2.3e11"}, "hopping along the step's foot": {"prefactor": "1.1e12, 1.1e12, 1.1e12, 1.1e12 (from vibrations of 1.4, 1.9 and 2.8 THz at the site, and 2.5 and 2.9 THz across the saddle)", "RPBE": "2.8e7, 2.4e8, 2.6e9, 1.0e10", "r²SCAN+rVV10": "3.2e7, 2.6e8, 2.8e9, 1.1e10"}, "descending by a hop": {"prefactor": "7.2e11, 7.2e11, 7.2e11, 7.2e11 (from vibrations of 1.1, 1.1 and 3.4 THz at the site, and 1.6 and 3.3 THz across the saddle)", "RPBE": "2.4e2, 1.9e4, 2.9e6, 4.6e7", "r²SCAN+rVV10": "1.1e1, 1.7e3, 5.1e5, 1.2e7"}, "descending by exchange": {"prefactor": "8.4e11, 8.4e11, 8.4e11, 8.4e11 (assumed to be that for hopping on the terrace, so these rates may be tenfold off or more)", "note": "The barrier is under 3 kT from 25 °C in r²SCAN+rVV10. The motion is then no longer by separate hops, and the rate is only a scale.", "RPBE": "2.1e7, 1.8e8, 2.0e9, 7.7e9", "r²SCAN+rVV10": "1.6e11, 2.2e11, 3.2e11, 4.0e11"}}, "sites_and_saddles_in_RPBE": {"terrace site": {"nearest_neighbours_A": "2 Co at 2.64, 1 Co at 2.65", "distance_beyond_the_edge's_row_A": -2.86, "height_over_the_edge's_row_A": 2.27, "most_displaced_atom_of_the_slab": "Co, by 0.04 Å", "adatom's_Bader_charge_e": 0.15, "adatom's_Hirshfeld_moment_muB_along_the_top_layer's": -0.17, "change_in_the_work_function_eV": -0.18, "atoms_around_the_adatom_A": "Bi 0.00 0.00 0.00; Co 0.00 -0.93 -2.47; Co 1.28 1.23 -1.96; Co -1.29 1.22 -1.96; Co 2.51 -0.89 -2.44; Co -2.52 -0.89 -2.44; Co 0.00 3.29 -1.56"}, "saddle on the terrace": {"energy_over_the_terrace_site_eV": 0.05, "nearest_neighbours_A": "2 Co at 2.58, 1 Co at 2.92", "distance_beyond_the_edge's_row_A": -3.27, "height_over_the_edge's_row_A": 2.25, "most_displaced_atom_of_the_slab": "Co, by 0.09 Å", "adatom's_Bader_charge_e": 0.14, "adatom's_Hirshfeld_moment_muB_along_the_top_layer's": -0.16, "change_in_the_work_function_eV": -0.18, "adatom's_rough_share_of_the_motion_along_the_path": 0.95, "atoms_around_the_adatom_A": "Bi 0.00 0.00 0.00; Co -0.53 1.69 -1.88; Co 0.81 -0.54 -2.39; Co -1.74 -0.50 -2.29; Co 1.98 1.58 -1.81; Co -0.48 -2.62 -2.83; Co -3.02 1.61 -1.85; Co 0.76 3.72 -1.45; Co 3.30 -0.50 -2.35; Co -0.49 0.66 -4.10"}, "site at the brink": {"energy_over_the_terrace_site_eV": 0.07, "nearest_neighbours_A": "3 Co at 2.65", "distance_beyond_the_edge's_row_A": -1.32, "height_over_the_edge's_row_A": 2.23, "most_displaced_atom_of_the_slab": "Co, by 0.07 Å", "adatom's_Bader_charge_e": 0.11, "adatom's_Hirshfeld_moment_muB_along_the_top_layer's": -0.22, "change_in_the_work_function_eV": -0.12, "atoms_around_the_adatom_A": "Bi 0.00 0.00 0.00; Co 0.00 1.86 -1.89; Co -1.30 -0.31 -2.29; Co 1.30 -0.31 -2.29; Co -2.50 1.78 -1.85; Co 2.50 1.79 -1.85; Co 0.00 -2.40 -2.76; Co 0.00 0.88 -4.04"}, "saddle of the descent by a hop": {"energy_over_the_terrace_site_eV": 0.631, "nearest_neighbours_A": "2 Co at 2.54", "distance_beyond_the_edge's_row_A": 1.15, "height_over_the_edge's_row_A": 1.83, "most_displaced_atom_of_the_slab": "Co, by 0.10 Å", "adatom's_Bader_charge_e": 0.08, "adatom's_Hirshfeld_moment_muB_along_the_top_layer's": -0.23, "change_in_the_work_function_eV": -0.09, "adatom's_rough_share_of_the_motion_along_the_path": 0.97, "atoms_around_the_adatom_A": "Bi 0.00 0.00 0.00; Co 1.36 -0.69 -2.04; Co -1.36 -0.69 -2.03; Co 0.00 -2.75 -2.46; Co 0.00 0.53 -3.70; Co 3.77 -0.67 -2.01"}, "saddle of the descent by exchange": {"energy_over_the_terrace_site_eV": 0.343, "nearest_neighbours_A": "1 Co at 2.68, 1 Co at 2.71, 1 Co at 2.75, 1 Co at 2.88, 1 Co at 2.96", "distance_beyond_the_edge's_row_A": -0.24, "height_over_the_edge's_row_A": 1.55, "most_displaced_atom_of_the_slab": "Co, by 1.84 Å, with its neighbours 1 Co at 2.25, 1 Co at 2.31, 1 Co at 2.55, 1 Co at 2.59, 1 Bi at 2.68 Å", "adatom's_Bader_charge_e": -0.04, "adatom's_Hirshfeld_moment_muB_along_the_top_layer's": -0.09, "change_in_the_work_function_eV": -0.11, "adatom's_rough_share_of_the_motion_along_the_path": 0.17, "atoms_around_the_adatom_A": "Bi 0.00 0.00 0.00; Co -0.58 2.33 -1.20; Co 1.22 -1.52 -1.89; Co -1.33 -1.51 -1.88; Co 2.45 0.59 -1.40; Co -2.49 0.66 -1.44; Co -0.05 -0.31 -3.62; Co 1.16 1.84 -3.05; Co -1.33 1.80 -3.25"}, "site at the step's foot": {"energy_over_the_terrace_site_eV": -0.388, "nearest_neighbours_A": "1 Co at 2.74, 1 Co at 2.75, 1 Co at 2.77, 1 Co at 2.78, 1 Co at 2.86", "distance_beyond_the_edge's_row_A": 2.44, "height_over_the_edge's_row_A": 0.42, "most_displaced_atom_of_the_slab": "Co, by 0.04 Å", "adatom's_Bader_charge_e": 0.09, "adatom's_Hirshfeld_moment_muB_along_the_top_layer's": -0.11, "change_in_the_work_function_eV": -0.07, "atoms_around_the_adatom_A": "Bi 0.00 0.00 0.00; Co -1.28 1.08 -2.17; Co 1.31 1.08 -2.17; Co -1.27 -2.28 -0.94; Co 1.30 -2.27 -0.94; Co 0.02 -1.05 -2.66; Co 0.02 3.17 -1.72; Co -2.50 -1.05 -2.63; Co 2.54 -1.05 -2.63"}, "saddle along the step's foot": {"energy_over_the_terrace_site_eV": -0.117, "nearest_neighbours_A": "2 Co at 2.58, 2 Co at 3.01", "distance_beyond_the_edge's_row_A": 2.36, "height_over_the_edge's_row_A": 0.44, "most_displaced_atom_of_the_slab": "Co, by 0.21 Å", "adatom's_Bader_charge_e": 0.16, "adatom's_Hirshfeld_moment_muB_along_the_top_layer's": -0.05, "change_in_the_work_function_eV": -0.1, "adatom's_rough_share_of_the_motion_along_the_path": 0.94, "atoms_around_the_adatom_A": "Bi 0.00 0.00 0.00; Co 0.00 -2.40 -0.92; Co 0.00 1.26 -2.26; Co -1.25 -0.95 -2.57; Co 1.25 -0.95 -2.57; Co -2.50 -2.22 -0.92; Co 2.50 -2.22 -0.92; Co -2.52 1.15 -2.17; Co 2.52 1.15 -2.17; Co -1.26 3.29 -1.74; Co 1.26 3.29 -1.74"}}, "clean_surface": {"work_function_eV": {"RPBE": 4.44, "r²SCAN+rVV10": 4.71}, "largest_Hirshfeld_moment_of_an_atom_muB": {"RPBE": 1.9, "r²SCAN+rVV10": 2.01}}, "free_atom": {"moment_muB": {"RPBE": 3.0, "r²SCAN+rVV10": 3.0}}, "notes_on_the_results": {"doubts": ["The separate search in r²SCAN+rVV10 gave a lower barrier for descending by exchange. Its saddle isn't quite RPBE's, so the difference may be a missed path's, and not the functional's.", "For the saddle on the terrace, the program warned in r²SCAN+rVV10 that it couldn't confirm the electronic state as the lowest."]}, "run_times": ["r²SCAN+rVV10 relaxation of a bulk metal in the DFT code (2 atoms): 14 s on 8 vCPUs (AMD EPYC).", "r²SCAN+rVV10 relaxation of a clean slab (108 atoms): 947 s on 16 vCPUs (AMD EPYC).", "RPBE relaxation of a bulk metal in the DFT code (2 atoms): 13 s on 8 vCPUs (AMD EPYC).", "RPBE relaxation of a clean slab, 2 runs (108 atoms): 73 to 461 s each on 16 vCPUs (AMD EPYC).", "search for sites and paths on the learned potential PET-OMat-S v1.0.0 (109 atoms): 269 s on 8 vCPUs (AMD EPYC).", "RPBE single points that steer the search in the DFT code, 12 runs (109 atoms): 12 to 23 s each on one H100.", "search for sites and paths on the learned potential PET-OMat-S v1.0.0, corrected to the DFT points so far, 2 runs (109 atoms): 643 to 1,007 s each on 8 vCPUs (AMD EPYC, Intel Xeon).", "RPBE points that settle a minimum, and its search for lower states, in the DFT code, 4 runs (109 atoms): 41 to 93 s each on one H100.", "RPBE points that settle a saddle, and its search for lower states, in the DFT code, 6 runs (109 atoms): 49 to 96 s each on one H100.", "search for sites and paths on the learned potential PET-MAD-S v1.6.0, corrected to the DFT points so far, 4 runs (109 atoms): 356 to 1,195 s each on 8 vCPUs (AMD EPYC, Intel Xeon).", "RPBE single point of a clean slab, with the search for lower states, in the DFT code (108 atoms): 435 s on 16 vCPUs (AMD EPYC).", "RPBE states of a free atom in the DFT code (1 atoms): 14 s on 8 vCPUs (AMD EPYC).", "RPBE single points for the adatom's vibrations in the DFT code, 6 runs (109 atoms): 35 to 59 s each on one H100.", "r²SCAN+rVV10 single point of a clean slab, with the search for lower states, in the DFT code (108 atoms): 1,013 s on 16 vCPUs (AMD EPYC).", "r²SCAN+rVV10 states of a free atom in the DFT code (1 atoms): 66 s on 8 vCPUs (AMD EPYC).", "r²SCAN+rVV10 points that settle a minimum, and its search for lower states, in the DFT code, 3 runs (109 atoms): 82 to 141 s each on one H100.", "r²SCAN+rVV10 points that settle a saddle, and its search for lower states, in the DFT code, 5 runs (109 atoms): 98 to 231 s each on one H100."]}